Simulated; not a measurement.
{"formula": "Li2Mo2O5(SeO3)2", "space_group": "Pmn2_1", "property": "a calculation that gave no result", "of": "relaxed structure and ground state", "method": {"name": "HSEsol", "program": "The DFT code and perhaps 0.2.0", "in_general": "The crystal is relaxed with density functional theory in a plane-wave PAW code, using HSEsol, a hybrid of PBEsol with a quarter of exact exchange at short range, with spin. DFT starts from a learned potential's guess (PET-MAD or PET-OMat) where that lies near the starting structure, and from the starting structure too where the guess goes far. A few collinear magnetic orders are tried wherever a moment survives, and the relaxation keeps the starting symmetry unless such an order lowers it. All this is at 0 K, for perfectly ordered crystals, without zero-point energy, spin–orbit coupling, a Hubbard U or long-range dispersion forces. Here r²SCAN relaxes each crystal first and searches its magnetic orders. HSEsol then relaxes it again on a coarser k-mesh, and its energy is corrected to the usual mesh by the change that r²SCAN shows between the two. In HSE06, where we tested it, that leaves an error of about 2 meV per atom in an insulator, and up to 20 in a metal. Where both functionals give a crystal no moments and a gap of over 0.15 eV, and r²SCAN shows that the coarser mesh displaces its structure, that is corrected in the same way."}, "notes": ["Its times may leave out other runs that it had begun."], "structure": {"relaxed_in": null, "starting_structure": "a measured one from the Crystallography Open Database", "before_relaxation": {"space_group": "Pmn2_1", "cell": {"a": 8.269, "b": 16.655, "c": 19.232}, "sites": [["Li", "2a", 0, 0.0016, 0], ["Li", "2a", 0, 0.0117, 0.4862], ["Li", "2a", 0, 0.4912, 0.2506], ["Li", "2a", 0, 0.4953, 0.7346], ["Li", "4b", 0.216, 0.3392, 0.4954], ["Li", "4b", 0.223, 0.1666, 0.2443], ["Li", "4b", 0.234, 0.6741, 0.4864], ["Li", "4b", 0.235, 0.838, 0.2448], ["Mo", "4b", 0.2011, 0.8625, 0.5733], ["Mo", "4b", 0.2022, 0.8428, 0.0637], ["Mo", "4b", 0.2037, 0.0024, 0.8477], ["Mo", "4b", 0.2042, 0.6478, 0.8172], ["Mo", "4b", 0.2061, 0.4896, 0.0961], ["Mo", "4b", 0.2066, 0.3508, 0.8149], ["Se", "2a", 0, 0.0107, 0.2245], ["Se", "2a", 0, 0.1726, 0.8814], ["Se", "2a", 0, 0.2366, 0.3904], ["Se", "2a", 0, 0.2642, 0.6385], ["Se", "2a", 0, 0.2661, 0.1167], ["Se", "2a", 0, 0.4655, 0.9284], ["Se", "2a", 0, 0.5183, 0.4701], ["Se", "2a", 0, 0.6584, 0.1257], ["Se", "2a", 0, 0.7058, 0.6767], ["Se", "2a", 0, 0.7807, 0.3693], ["Se", "2a", 0, 0.7983, 0.9206], ["Se", "2a", 0, 0.9834, 0.6806], ["O", "2a", 0, 0.0039, 0.7673], ["O", "2a", 0, 0.0078, 0.8986], ["O", "2a", 0, 0.1024, 0.2551], ["O", "2a", 0, 0.1826, 0.6853], ["O", "2a", 0, 0.2693, 0.8493], ["O", "2a", 0, 0.274, 0.0322], ["O", "2a", 0, 0.3126, 0.4442], ["O", "2a", 0, 0.4021, 0.7925], ["O", "2a", 0, 0.4801, 0.0161], ["O", "2a", 0, 0.4916, 0.1455], ["O", "2a", 0, 0.5989, 0.7867], ["O", "2a", 0, 0.613, 0.4939], ["O", "2a", 0, 0.7242, 0.8604], ["O", "2a", 0, 0.7544, 0.0942], ["O", "2a", 0, 0.7878, 0.6239], ["O", "2a", 0, 0.8003, 0.2857], ["O", "2a", 0, 0.8915, 0.0326], ["O", "2a", 0, 0.9177, 0.5523], ["O", "4b", 0.1546, 0.1971, 0.1355], ["O", "4b", 0.1548, 0.2505, 0.578], ["O", "4b", 0.1555, 0.2572, 0.3317], ["O", "4b", 0.1561, 0.7279, 0.7305], ["O", "4b", 0.1567, 0.4736, 0.5182], ["O", "4b", 0.1572, 0.616, 0.0809], ["O", "4b", 0.157, 0.9625, 0.2691], ["O", "4b", 0.159, 0.4019, 0.92], ["O", "4b", 0.1586, 0.7119, 0.3798], ["O", "4b", 0.1604, 0.1331, 0.8372], ["O", "4b", 0.1613, 0.92, 0.6756], ["O", "4b", 0.162, 0.7701, 0.9706], ["O", "4b", 0.1678, 0.9822, 0.4151], ["O", "4b", 0.1704, 0.0925, 0.5247], ["O", "4b", 0.1696, 0.4099, 0.2693], ["O", "4b", 0.1714, 0.065, 0.0435], ["O", "4b", 0.1712, 0.5716, 0.2944], ["O", "4b", 0.172, 0.4907, 0.6656], ["O", "4b", 0.1996, 0.873, 0.1486], ["O", "4b", 0.2009, 0.7931, 0.5076], ["O", "4b", 0.217, 0.902, 0.8334], ["O", "4b", 0.2223, 0.6094, 0.8992], ["O", "4b", 0.2358, 0.2891, 0.7452], ["O", "4b", 0.2369, 0.3889, 0.0828]]}}, "notes_on_the_results": {"notes": ["It was stopped before it finished."]}, "run_times": {"this_calculation": ["The learned potential PET-MAD, first guess at the structure, which DFT may not use (204 atoms): 54 s on 4 vCPUs (Intel Xeon).", "r²SCAN single point, 2 runs (204 atoms): 2.7 min (4 k-points, spin-polarised) and 4.2 min (16 k-points) on 16 vCPUs (AMD EPYC).", "r²SCAN relaxation (204 atoms, 4 k-points, 8 steps): 5.4 min on 16 vCPUs (AMD EPYC).", "HSEsol relaxation, unfinished (204 atoms, 2 k-points): 10 h on 32 vCPUs (AMD EPYC).", "Together these used 323 vCPU-hours."]}}